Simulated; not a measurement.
{"formula": "Sr2CuCrO3S", "space_group": "P4/nmm", "property": "magnetic ground state among collinear orders", "method": {"name": "r²SCAN", "program": "dft", "known_error": "On insulators without a U in our tests, it told rightly whether a magnet has a net moment or is an antiferromagnet in 124 of 135, missed measured ordered moments by 0.4 μB on average, and gave an order to 9 of 22 that really have none. Its competing phases and elements may have used any of our builds. Put on one zero, their energies agreed within 0.13 meV per atom in nine of ten, but about one magnetic run in fifty ended in another state."}, "notes": ["The moments are spins alone, and a site's is that within a sphere whose radius is about 0.4 of its atom's shortest bond."], "caution": "Some of these results are doubtful; see the notes after them.", "structure": {"origin_choice": 2, "cell": {"a": 3.901, "c": 15.342}, "sites": [["Sr", "2c", 0.25, 0.25, 0.1855], ["Sr", "2c", 0.25, 0.25, 0.4122], ["Cu", "2a", 0.75, 0.25, 0], ["Cr", "2c", 0.25, 0.25, 0.6945], ["O", "2c", 0.25, 0.25, 0.5719], ["O", "4f", 0.75, 0.25, 0.2895], ["S", "2c", 0.25, 0.25, 0.9087]], "relaxed_in": "r²SCAN", "starting_structure": "a calculated one from the Materials Project"}, "values": {"magnetic_order": "antiferromagnetic", "kind_of_order_is_decided_in_this_method": true, "net_moment_μB_per_formula_unit": 0.0, "site_moments_μB": {"Cr": [2.23, -2.23]}, "list_of_orders": [{"order": "spins opposed in half of the Cr–Cr pairs at 3.90 Å, half at 6.55 Å and half at 9.87 Å", "energy_meV_per_magnetic_atom": -4.5}, {"order": "the ground state's order (spins opposed in all of the Cr–Cr pairs at 3.90 Å, half at 6.55 Å and half at 9.87 Å)", "energy_meV_per_magnetic_atom": -3.6}, {"order": "spins opposed in none of the Cr–Cr pairs at 3.90 Å, all at 6.55 Å and none at 9.87 Å", "energy_meV_per_magnetic_atom": -1.5}, {"order": "spins opposed in none of the Cr–Cr pairs at 3.90 Å, all at 6.55 Å and all at 9.87 Å", "energy_meV_per_magnetic_atom": -1.4}, {"order": "parallel spins", "energy_meV_per_magnetic_atom": 0}]}, "ground_state": {"method": "r²SCAN", "program": "dft", "energy_above_hull_meV_per_atom": 25}, "notes_on_the_results": {"notes": ["By their coarse meshes of k-points, the list's energies can be several meV off.", "Spins are opposed in all of the Cr–Cr pairs at 3.90 Å and in none at 5.52 Å. The spins form alternating (110) layers, 2.8 Å apart. The pairs that O bridges at over 140° are Cr–O–Cr at 3.90 Å (166°), all opposed.", "This is the lowest state found from seven collinear starts. The list's distances and energies, per Cr, are from rougher runs with fewer k-points, on the structure relaxed from parallel spins. With the two compared states relaxed and with the full k-points, this state lies 10.5 meV per Cr below parallel spins. The order that is lowest in the list has no final run to set against this one, so the pattern of the opposed spins is in doubt. The list leaves out further states, from 0.0 up.", "Without a U, the gap in r²SCAN of a compound with moments on an open d shell can be several times too narrow."]}}